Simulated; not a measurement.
{"formula": "Ca3PuBr8", "space_group": "R-3m", "property": "refractive index and optical absorption", "method": {"name": "r²SCAN+rVV10 by independent particles, moved to HSE06's gap, without excitons, local fields, phonons or spin–orbit coupling", "program": "dft", "known_error": "In our test on PbTe, whose gap spin–orbit coupling nearly closes, this method falsely made it a solar cell of 28% efficiency."}, "notes": ["Spin–orbit coupling, which is left out, splits a partly filled f shell, and may change the gap and this spectrum markedly.", "The onsets share the error of HSE06's gap. We have no test on such magnets, and in our tests on four magnetic dioxides of actinides HSE06 missed the measured gap by 0.3 eV on average.", "The remaining notes are on the crystal's structure and ground state.", "A partly filled 5f shell has several states in r²SCAN, and a calculation can end in one that is up to 0.1 eV per atom above the lowest, with another gap and another ranking of the magnetic orders. In our tests, r²SCAN put plutonium's dihalides, Pu₂Cl₅ and Pu₂Br₅ 50 to 150 meV per atom below mixtures of the metal and the trihalide. That is doubtful, since a study of the phase diagram of Pu and PuCl₃ found no lower chloride (Los Alamos report LADC-5728).", "r²SCAN puts the filled 5f levels of plutonium too high and the empty ones too low, so the real gap may be much wider than r²SCAN's, as it was by 1.5 to 2 eV in our tests of three dioxides.", "With spin–orbit coupling a gap in r²SCAN+rVV10 is usually too narrow, so it needn't be nearer the real one than the gap without.", "r²SCAN+rVV10 can choose the wrong magnetic order, or give one to a crystal that really has none."], "caution": "Some of these results are doubtful; see the notes after them.", "values": {"refractive_index_at_long_wavelengths": 1.87, "electronic_permittivity": 3.51, "refractive_index_at_589_nm": 1.89, "refractive_index_at_589_nm_by_polarisation": {"across c": 1.96, "along c": 1.76}, "birefringence_at_long_wavelengths": 0.125, "birefringence_at_589_nm": 0.201, "abbe_number": null, "onset_of_direct_absorption_at_1_per_μm_eV": 1.66, "onset_above_band_gap_eV": 0.02, "onset_of_direct_absorption_at_10_per_μm_eV": 2.64, "direct_absorption_at_589_nm_per_μm": 8.0, "efficiency_of_an_ideal_solar_cell_0.5_μm_thick_by_direct_absorption_percent": 28.6}, "structure": {"cell": {"a": 8.582, "c": 18.539}, "sites": [["Ca", "9d", 0.5, 0, 0.5], ["Pu", "3b", 0, 0, 0.5], ["Br", "6c", 0, 0, 0.2502], ["Br", "18h", 0.1612, 0.8388, 0.0826]], "relaxed_in": "r²SCAN+rVV10", "starting_structure": "a calculated one from the Alexandria database"}, "ground_state": {"method": "r²SCAN+rVV10", "program": "dft", "energy_above_hull_meV_per_atom": 23, "magnetic_order": "ferromagnetic", "kind_of_order_is_decided_in_this_method": false}, "notes_on_the_results": {"notes": ["Spin–orbit coupling takes much of r²SCAN+rVV10's gap, so this spectrum, which lacks it, may be far from the real one.", "Every transition is moved up by 1.26 eV, which makes the least direct gap 1.64 eV, as in HSE06. That is also its band gap.", "The transition across r²SCAN+rVV10's least direct gap, at Γ, is weak: its Kane energy 2|p|²/m is 0.04 eV, as a mean over polarisations (0.05 across c and 0.03 along c). Several states lie at each end, and the Kane energy is summed over those at one end. No transition at that point up to 3.0 eV higher has a mean Kane energy of 1 eV.", "The polarisations' onsets lie close together: their spread, from where one reaches 1 per μm to where all do, is 0.03 eV.", "Up to 9 eV, the mean ε₂, smoothed by 0.1 eV, has peaks of 1.1 at 2.1 eV, 1.3 at 2.7 eV, 0.34 at 4.0 eV and 4.5 at 7.6 eV.", "Light of 589 nm lies above the direct gap, so the index there is the real part of a complex one, which we haven't tested and which can change fast with the wavelength. The mean index doesn't rise from 656 nm to 486, where it is 2.03 and 1.94, so it has no Abbe number.", "Sunlight (AM1.5G) offers 24.4 mA/cm² above the band gap of 1.64 eV, of which a film 500 nm thick on a mirror, with no reflection at its front, absorbs 23.2. With only the radiative loss of a perfect absorber with that gap, a film's efficiency would be 28.6%. That is as uncertain as the absorption near the edge.", "The shift exceeds the gap that it corrects, so the strength of the absorption near the edge is uncertain. Where that absorption is strong, the index is uncertain too, even at long wavelengths. In a magnet one shift for all transitions is crude, and those within an ion's own shell, which colour many such crystals, are missing. Local fields would lower the index and the absorption most for light polarised perpendicular to its layers. In our tests on four layered semiconductors, that index less the one within the layers was 0.2 to 0.6 too high, so a large birefringence may be half the real one, and a small one many times too small or of the wrong sign. With Pu, spin–orbit coupling could lower the edge by anything from almost nothing to about 1.2 eV, and no value from this spectrum is corrected for that. If p, d or f levels of Pu form a band edge, spin–orbit coupling mixes them, which can brighten a weak or forbidden transition, though not one that parity forbids. r²SCAN+rVV10 misplaces the f levels of Pu, so the transitions from or to them are unreliable.", "The remaining notes are on the crystal's structure and ground state.", "The ground state's moments on plutonium are the spins alone, without the orbital moments that spin–orbit coupling brings. The real moments on plutonium, and their order, may be quite different, or they may vanish.", "The magnetic order is undecided, since the lowest states are too close to rank with confidence. The spins lie 7.9 Å or more apart and hardly couple, so they would be paramagnetic at all but the lowest temperatures.", "The gap depends on the order: in r²SCAN+rVV10 and on the same k-points, another state, with opposed spins and no net moment, has a gap that is 0.11 eV wider."]}, "run_times": {"this_property": ["HSE06 single point with band energies, 2 runs (12 atoms, 3×3×3 k-mesh, bands at 3 k-points, spin-polarised): 3.2 to 3.6 min each on 16 vCPUs (Intel Xeon).", "PBEsol+U single point, 2 runs (12 atoms, 9 k-points, spin-polarised): 7 to 18 s each on 4 vCPUs (Intel Xeon).", "PBEsol+U search for the lowest filling of the orbitals (12 atoms, 9 k-points, spin-polarised, light settings): 29 s on 4 vCPUs (Intel Xeon).", "r²SCAN+rVV10 single point with independent-particle optics, 2 runs (12 atoms, 98 k-points, spin-polarised): 52 s (1 k-point for the optics, 44 empty bands) and 4.6 min (96 empty bands, k·p interpolation between the k-points) on 16 vCPUs (Intel Xeon).", "Together these used 3.3 vCPU-hours."]}}